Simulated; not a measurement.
{"formula": "MgAg2Ga2", "space_group": "C2/m", "property": "relaxed structure and formation energy", "method": {"name": "r²SCAN", "program": "dft", "known_error": "On alloys and other crystals with few anions or none in our tests, it missed measured formation enthalpies by 0.05 eV per atom and volumes by 1.5% on average. Its competing phases and elements may have used any of our builds. Put on one zero, their energies agreed within 0.13 meV per atom in nine of ten, but about one magnetic run in fifty ended in another state."}, "notes": ["A learned potential took the relaxation's first steps, and DFT finished it. No distortion of lower symmetry was looked for, except any that an order of spins or orbitals brings, so the crystal may be unstable against one.", "The hull is built from a list of measured and predicted phases of these elements, in the same method. Most of those were relaxed by a learned potential and then loosely by DFT, which in a few left the potential's cell as it was.", "In our tests the cohesive energies of 22 transition metals missed by 0.4 eV per atom on average, and a compound carries its elements' errors in proportion.", "The states at the Fermi level are averaged over about 0.1 eV.", "The formation energy is relative to hcp Mg, fcc Ag and α-Ga.", "Our list of phases has no other structure of this formula, so none was compared."], "structure": {"cell": {"a": 9.261, "b": 3.137, "c": 6.909, "beta": 118.83}, "sites": [["Mg", "2a", 0, 0, 0], ["Ag", "4i", 0.403, 0, 0.611], ["Ga", "4i", 0.1932, 0, 0.7869]], "relaxed_in": "r²SCAN", "before_relaxation": {"source": "a calculated one from the Alexandria database", "space_group": "C2/m", "cell": {"a": 9.33, "b": 3.107, "c": 7.142, "beta": 118.33}, "sites": [["Mg", "2a", 0, 0, 0], ["Ag", "4i", 0.4044, 0, 0.6156], ["Ga", "4i", 0.1918, 0, 0.7829]]}}, "values": {"formation_energy_eV_per_atom": -0.031, "energy_above_hull_meV_per_atom": 71, "cohesive_energy_eV_per_atom": 2.66, "band_gap_eV": 0.0, "states_at_fermi_level_per_eV_per_atom": 0.31, "unenhanced_sommerfeld_coefficient_mJ_per_K2_per_mol_of_atoms": 0.72, "density_g_per_cm3": 7.17, "volume_Å3_per_atom": 17.58, "magnetic_order": "none", "dimensions_of_bonding": 3, "is_polar": false, "nearest_neighbours_Å": {"Ag–Ga": 2.74, "Mg–Ga": 2.81}, "neighbours": {"Mg": "6 Ga (2 at 2.81 and 4 at 2.94 Å), 4 Ag at 2.86 Å and 2 Mg at 3.14 Å [cuboctahedron]", "Ag": "5 Ga (1 at 2.74, 2 at 2.83 and 2 at 2.91 Å), 2 Mg at 2.86 Å and 5 Ag (1 at 2.87, 2 at 2.94 and 2 at 3.14 Å) [cuboctahedron]", "Ga": "5 Ag (1 at 2.74, 2 at 2.83 and 2 at 2.91 Å), 3 Mg (1 at 2.81 and 2 at 2.94 Å) and 4 Ga (2 at 3.04 and 2 at 3.14 Å) [cuboctahedron]"}, "lowest_mixture_of_other_formulas": [{"formula": "Mg2Ga5", "space_group": "I4/mmm", "share_of_atoms": 0.438, "formation_energy_eV_per_atom": -0.137, "structure_is_from": "the Materials Project"}, {"formula": "Mg2Ag6Ga", "space_group": "P4_2/mnm", "share_of_atoms": 0.338, "formation_energy_eV_per_atom": -0.114, "structure_is_from": "Alexandria"}, {"formula": "Ag7Ga2", "space_group": "P-62m", "share_of_atoms": 0.225, "formation_energy_eV_per_atom": -0.014, "structure_is_by_analogy": true}], "energy_above_that_mixture_meV_per_atom": 71}, "notes_on_the_results": {"notes": ["No lower state came from starting with parallel spins."]}, "run_times": {"relaxation_and_ground_state": ["The learned potential PET-MAD, first guess at the structure, which DFT may not use (5 atoms): 12 s on 4 vCPUs (AMD EPYC).", "r²SCAN single point, 5 runs (5 atoms): from 9 s (108 k-points, spin-polarised) to 22 s (1,080 k-points) on 4 vCPUs (AMD EPYC), summing to 68 s.", "r²SCAN relaxation, 3 runs (5 atoms): from 8 s (450 k-points, 7 steps) to 19 s (1,080 k-points, 7 steps) on 16 vCPUs (AMD EPYC), summing to 42 s.", "r²SCAN single point with band energies (5 atoms, 525 k-points, bands at 637 k-points): 8 s on 16 vCPUs (AMD EPYC).", "Together these used 19 vCPU-minutes."]}}